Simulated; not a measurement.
{"formula": "RuP3O9", "space_group": "P2_1/c", "property": "dielectric response", "method": {"name": "r²SCAN finite displacements for the vibrations and the Born charges, by forces and Berry phases, and HSE06 perturbation theory for the electronic permittivity, at 0 K, in its magnetic order", "program": "dft", "known_error": "In our tests of this method on magnetic insulators in which HSE06 gave a value, most of them with a U, the electronic permittivity was typically 5% from the measured one (12 crystals, whose mean errors reached 10%), and the static one typically 7% (15, many measured at room temperature, whose mean errors reached 21%), but no tested crystal had a moment on a 4d or 5d metal."}, "notes": ["Perturbation theory here doesn't take r²SCAN with spin, so the electronic permittivity is HSE06's, on the same structure.", "The indices and the reflectance, at normal incidence, hold well below the gap and above the vibrations, and the polarisability is by Clausius and Mossotti's relation. A single permittivity is a mean over directions, and the single index and the reflectance follow from the mean electronic permittivity. The principal indices are listed lowest first, and the birefringence is their spread.", "Tensors have x along a and y in the plane of a and b, and a Born tensor is that of the atom at its site's listed position, with a row for each direction of the field. An element's sites are numbered in the structure's order.", "The listed frequencies are harmonic, at Γ and transverse, with each degenerate set given once. Stability away from Γ wasn't calculated.", "The remaining notes are on the crystal's structure and ground state.", "A real form can lie above another if it is made at high pressure or temperature. DFT can also misrank two forms, as r²SCAN puts rutile above anatase, and hcp Co above bcc.", "r²SCAN can choose the wrong magnetic order, or give one to a crystal that really has none."], "caution": "Some of these results are doubtful; see the notes after them.", "values": {"static_permittivity": 4.55, "electronic_permittivity": 2.55, "ionic_permittivity": 2.0, "refractive_index": 1.6, "principal_refractive_indices": [1.577, 1.582, 1.63], "birefringence": 0.053, "reflectance_below_the_gap": 0.053, "electronic_polarisability_Å3_per_formula_unit": 15.9, "static_permittivity_tensor": [[4.38, 0, -0.14], [0, 4.57, 0], [-0.14, 0, 4.7]], "electronic_permittivity_tensor": [[2.6, 0, -0.07], [0, 2.49, 0], [-0.07, 0, 2.56]], "born_charges_e": [{"site": "Ru", "mean": 3.17, "tensor": [[3.56, 0.1, -0.51], [0.39, 2.73, -0.47], [-0.28, -0.06, 3.21]]}, {"site": "P1", "mean": 4.02, "tensor": [[3.26, -0.04, 0.09], [0.03, 4.42, 0.89], [-0.4, -0.53, 4.37]]}, {"site": "P2", "mean": 4.14, "tensor": [[3.4, -0.35, -0.15], [0, 4.09, -0.83], [-0.49, 0.58, 4.94]]}, {"site": "P3", "mean": 3.98, "tensor": [[5.34, 0.27, 0.27], [0.41, 3.36, -0.1], [0.34, 0.21, 3.24]]}, {"site": "O1", "mean": -1.45, "tensor": [[-1.31, -0.61, -0.28], [-0.83, -2.02, -0.45], [-0.16, -0.15, -1.03]]}, {"site": "O2", "mean": -1.68, "tensor": [[-1.46, -0.12, 0.96], [-0.21, -0.92, 0.41], [1.03, 0.3, -2.65]]}, {"site": "O3", "mean": -2.05, "tensor": [[-0.8, 0.24, 0.34], [0.16, -2.18, -1.24], [0.4, -1.34, -3.16]]}, {"site": "O4", "mean": -1.61, "tensor": [[-0.7, 0.33, -0.02], [0.02, -2.74, 1.02], [0.18, 0.49, -1.39]]}, {"site": "O5", "mean": -1.65, "tensor": [[-0.81, -0.19, 0.31], [-0.32, -1.64, 0.67], [0.53, 0.97, -2.5]]}, {"site": "O6", "mean": -1.66, "tensor": [[-3.28, 0.44, -0.5], [0.39, -0.86, 0.05], [-0.53, 0.14, -0.83]]}, {"site": "O7", "mean": -1.8, "tensor": [[-1.92, -1.16, -0.08], [-1.09, -2.58, 0.21], [-0.15, -0.06, -0.91]]}, {"site": "O8", "mean": -1.61, "tensor": [[-3.22, 0.26, 0.59], [0.41, -0.66, 0.04], [0.44, 0.03, -0.96]]}, {"site": "O9", "mean": -1.79, "tensor": [[-2.06, 0.38, -1.03], [0.4, -0.99, 0.57], [-0.91, 0.45, -2.33]]}], "infrared_active_frequencies_cm-1": [47, 55, 87, 92, 109, 135, 147, 149, 156, 176, 188, 188, 200, 212, 220, 228, 233, 249, 252, 273, 279, 293, 300, 309, 314, 330, 332, 337, 343, 362, 366, 375, 377, 389, 390, 459, 462, 464, 474, 498, 506, 527, 529, 542, 543, 554, 554, 569, 579, 632, 635, 695, 698, 707, 707, 783, 785, 958, 965, 976, 996, 1016, 1020, 1080, 1082, 1126, 1127, 1148, 1151, 1190, 1204, 1206, 1238, 1263, 1292], "permittivity_that_each_adds": [0.05, 0.05, 0.0, 0.0, 0.01, 0.04, 0.01, 0.0, 0.0, 0.0, 0.0, 0.01, 0.0, 0.01, 0.04, 0.0, 0.0, 0.0, 0.01, 0.02, 0.0, 0.05, 0.11, 0.01, 0.0, 0.0, 0.06, 0.01, 0.01, 0.02, 0.03, 0.0, 0.02, 0.01, 0.01, 0.07, 0.09, 0.01, 0.02, 0.12, 0.0, 0.05, 0.11, 0.03, 0.08, 0.0, 0.01, 0.02, 0.04, 0.01, 0.0, 0.0, 0.0, 0.0, 0.0, 0.01, 0.01, 0.08, 0.18, 0.05, 0.05, 0.1, 0.0, 0.0, 0.0, 0.02, 0.0, 0.0, 0.01, 0.07, 0.1, 0.01, 0.02, 0.01, 0.01], "other_optical_frequencies_cm-1": [64, 74, 78, 79, 90, 100, 101, 105, 131, 131, 155, 166, 172, 175, 190, 190, 206, 210, 231, 232, 257, 260, 268, 272, 289, 296, 318, 318, 325, 332, 337, 344, 352, 360, 391, 394, 404, 406, 435, 445, 471, 472, 498, 506, 536, 537, 541, 547, 548, 554, 583, 585, 630, 633, 709, 710, 740, 741, 757, 759, 904, 905, 997, 1018, 1030, 1044, 1090, 1092, 1100, 1102, 1160, 1161, 1178, 1180, 1206, 1208, 1253, 1304], "highest_polar_longitudinal_frequency_cm-1": 1317}, "structure": {"cell": {"a": 6.328, "b": 15.426, "c": 8.396, "beta": 106.71}, "sites": [["Ru", "4e", 0.1197, 0.1359, 0.3783], ["P", "4e", 0.1513, 0.0445, 0.7218], ["P", "4e", 0.21, 0.1594, 0.0165], ["P", "4e", 0.4082, 0.614, 0.2031], ["O", "4e", 0.0594, 0.0044, 0.344], ["O", "4e", 0.0667, 0.1488, 0.1293], ["O", "4e", 0.1761, 0.0728, 0.9077], ["O", "4e", 0.1842, 0.2341, 0.9027], ["O", "4e", 0.1863, 0.123, 0.6268], ["O", "4e", 0.1978, 0.6634, 0.1392], ["O", "4e", 0.3609, 0.5172, 0.2506], ["O", "4e", 0.4445, 0.1118, 0.4064], ["O", "4e", 0.4649, 0.1531, 0.1198]], "relaxed_in": "r²SCAN", "starting_structure": "a calculated one from the Materials Project"}, "ground_state": {"method": "r²SCAN", "program": "dft", "energy_above_hull_meV_per_atom": 12, "magnetic_order": "ferromagnetic", "kind_of_order_is_decided_in_this_method": false}, "notes_on_the_results": {"notes": ["Of the 2.00 that the ions add to the mean permittivity, 0.18 comes from the vibration at 965 cm⁻¹ (kinetic energy 81% O and 19% P). The lowest vibration that adds 0.1 or more is at 300 cm⁻¹ (75% O and 18% Ru), and adds 0.11. The polar vibrations' mean frequency, weighted by what each adds and taken over inverse squares, is 394 cm⁻¹. That leaves out those under 109 cm⁻¹, which together add only 0.10.", "The lowest optical vibration's kinetic energy is 56% O, 23% Ru and 21% P, and the highest one's 59% O and 41% P.", "Where the gap without exact exchange is narrow or closed, as it is here, HSE06's electronic permittivity can be far off.", "The structure's symmetry forbids piezoelectricity.", "For comparison, the crystal was relaxed again and calculated wholly in PBEsol, with a U of 3.5 eV on Ru. Its volume there is 0.5% larger. Its gap on the k-mesh is then 2.02 eV. That gives a mean electronic permittivity of 2.78 and a static one of 4.78, with the lowest vibration at 47 cm⁻¹. That relaxation, and any run in PBEsol with phonons or Berry phases, count in this record's times, but not in its values.", "The remaining notes are on the crystal's structure and ground state.", "The crystal lies 12 meV per atom above another structure of this formula, one from the Materials Project in space group P-1.", "The magnetic order is undecided, since the lowest states are too close to rank with confidence.", "The gap depends on the order: in r²SCAN and on the same k-points, another state, with opposed spins and no net moment, has a gap that is 0.07 eV wider.", "Without a U, the gap in r²SCAN of a compound with moments on an open d shell can be several times too narrow.", "The ground state leaves out spin–orbit coupling, which is strong on Ru, and can change or remove the moments, and with them the order and any gap."]}, "run_times": {"this_property": ["r²SCAN finite-difference Γ-point phonons with their ground state (52 atoms, 60 k-points, spin-polarised): 2.3 h on 16 vCPUs (AMD EPYC).", "r²SCAN single point with Berry-phase polarisation, 79 runs (52 atoms, 90 k-points, spin-polarised): 2.5 to 12 min each on 16 vCPUs, summing to 9.5 h.", "HSE06 single point (52 atoms, 12 k-points, spin-polarised): 5.9 min on 16 vCPUs (Intel Xeon).", "HSE06 DFPT permittivity and Born charges with their ground state (52 atoms, 12 k-points, further k-points of its own for the field's response, spin-polarised): 53 min on 32 vCPUs (Intel Xeon).", "PBEsol+U single point, 3 runs (52 atoms, spin-polarised): from 26 s (12 k-points) to 98 s (60 k-points) on 16 vCPUs (Intel Xeon), summing to 2.5 min.", "PBEsol+U search for the lowest filling of the orbitals (52 atoms, 6 k-points, spin-polarised, light settings): 3.7 min on 16 vCPUs (Intel Xeon).", "PBEsol+U relaxation (52 atoms, 12 k-points, spin-polarised, 9 steps): 56 s on 16 vCPUs (Intel Xeon).", "PBEsol+U single point with band energies, 2 runs (52 atoms, 60 k-points, spin-polarised): 92 s (bands at 14 k-points) and 2.9 min (bands at 81 k-points) on 16 vCPUs (Intel Xeon).", "PBEsol+U DFPT Γ-point phonons, permittivity and Born charges with their ground state (52 atoms, 20 k-points, spin-polarised): 7.7 h on 16 vCPUs (Intel Xeon).", "Together these used 345 vCPU-hours."]}}